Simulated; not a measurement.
{"material": "amorphous Be₂Y₂O₅ on 4H-SiC", "family": "amorphous insulators on GaN and silicon carbide", "design": {"channel": "4H-SiC", "host": "Y", "guest": "Be", "share": 0.5, "nitrogen": 0}, "what": "one periodic stack of amorphous Be₂Y₂O₅ and 4H-SiC(0001), with two interfaces", "formula": "Be24Y24C120H24O72Si120", "method": "Quenched from the melt with the learned potential PET-MAD, and partly relaxed in r²SCAN with the channel's inner planes held. The barriers use this stack's line-up, HSE06 edges for the channel, and dielectric-dependent PBE0 edges for the vibrating glass. The channel is two mirrored halves, whose backs are capped with hydrogen and face each other across a gap.", "check_against_measurements": {"summary": "Barriers for holes were compared with 18 photoemission values from three groups, mostly of simple oxides on GaN. A change of insulator within one group's values was 0.63 eV off, against 1.03 eV for predicting no change, but among the metal oxides alone it was hardly better than predicting no change. Barriers for electrons failed the same check (1.6 eV off, no better than no change), and oxynitrides, the interface's own dipole and the other properties are unchecked.", "properties": {"barrier for holes": {"bar": "missed, with an error in a change of 0.63 eV, where 0.5 was allowed and predicting no change gives 1.03", "least_change_taken_as_resolved": "0.65 eV"}}, "failed": {"barrier for electrons": "an error in a change of 1.63 eV, against a bar of 0.50 and 1.60 for predicting no change"}}, "known_limit": "Against 12 measured cases on GaN and SiC, ten of this method's conduction edges were within about 0.8 eV, as often high as low. MgO's was about 3 eV too low, and that of an oxide of Al and Ti 1.5 eV too high. So a change in the barrier for electrons between insulators was no better than predicting none.", "caveats": ["By our own rule, a cell is partly crystallised if its cations' strongest Bragg peak is over half a perfect crystal's. Glassy ones have 0.15 to 0.4 of it, and some lie between.", "The hybrid's gaps of these glasses can miss those of real films by about 2 eV either way. Silica's is 9.9 eV against a measured 8.9 (Afanas'ev and Stesmans, 2000), and MgO's barriers on GaN are 2.3 eV for holes and 0.1 for electrons, against a measured 1.2 and 2.8 (Supardan and colleagues, 2019)."], "quench_ps": 14.1, "partly_crystallised": false, "strongest_bragg_peak_of_the_cations": 0.126, "barriers_ev": {"electrons": 1.107, "holes": 2.335}, "r2scan_gap_at_one_k_point_ev": 3.074, "largest_force_left_ev_angstrom": 0.108, "structure_from_learned_potential": {"lattice_angstrom": [[9.228, 5.328, 0.0], [-9.228, 5.328, 0.0], [0.0, 0.0, 44.495]], "sites_fractional": [["Si", 0.0011, 0.5112, 0.6147], ["Si", 0.1645, 0.8368, 0.6159], ["Si", 0.0039, 0.0099, 0.617], ["Si", 0.1697, 0.3439, 0.6167], ["Si", 0.3373, 0.6747, 0.6139], ["Si", 0.3339, 0.1719, 0.6179], ["Si", 0.4957, 0.5063, 0.6172], ["Si", 0.6661, 0.8407, 0.6152], ["Si", 0.5005, 0.0024, 0.6161], ["Si", 0.6673, 0.3368, 0.6175], ["Si", 0.8323, 0.6735, 0.6151], ["Si", 0.8371, 0.1795, 0.6165], ["C", 0.1687, 0.6733, 0.6013], ["C", 0.3332, 0.0047, 0.6032], ["C", 0.1697, 0.1752, 0.6029], ["C", 0.3337, 0.5058, 0.6011], ["C", 0.5016, 0.8397, 0.6002], ["C", 0.5006, 0.3392, 0.6037], ["C", 0.6644, 0.6711, 0.6025], ["C", 0.8357, 0.0089, 0.603], ["C", 0.6667, 0.1711, 0.6025], ["C", 0.8313, 0.5044, 0.6018], ["C", 0.0001, 0.8405, 0.6016], ["C", 0.0029, 0.3426, 0.602], ["Si", 0.1668, 0.6677, 0.559], ["Si", 0.3332, 0.0009, 0.5599], ["Si", 0.1674, 0.1682, 0.5599], ["Si", 0.3335, 0.5005, 0.5591], ["Si", 0.5004, 0.8345, 0.5586], ["Si", 0.5001, 0.3343, 0.5602], ["Si", 0.6658, 0.6669, 0.5595], ["Si", 0.8339, 0.0018, 0.5598], ["Si", 0.6666, 0.1673, 0.5597], ["Si", 0.8325, 0.5002, 0.5593], ["Si", 0.0001, 0.8349, 0.5594], ["Si", 0.0007, 0.3348, 0.5594], ["C", 0.1667, 0.5, 0.5453], ["C", 0.3333, 0.8333, 0.5453], ["C", 0.1667, 1.0, 0.5453], ["C", 0.3333, 0.3333, 0.5453], ["C", 0.5, 0.6667, 0.5453], ["C", 0.5, 0.1667, 0.5453], ["C", 0.6667, 0.5, 0.5453], ["C", 0.8333, 0.8333, 0.5453], ["C", 0.6667, 1.0, 0.5453], ["C", 0.8333, 0.3333, 0.5453], ["C", 0.0, 0.6667, 0.5453], ["C", 0.0, 0.1667, 0.5453], ["Si", 0.1667, 0.5, 0.5027], ["Si", 0.3333, 0.8333, 0.5027], ["Si", 0.1667, 1.0, 0.5027], ["Si", 0.3333, 0.3333, 0.5027], ["Si", 0.5, 0.6667, 0.5027], ["Si", 0.5, 0.1667, 0.5027], ["Si", 0.6667, 0.5, 0.5027], ["Si", 0.8333, 0.8333, 0.5027], ["Si", 0.6667, 1.0, 0.5027], ["Si", 0.8333, 0.3333, 0.5027], ["Si", 0.0, 0.6667, 0.5027], ["Si", 0.0, 0.1667, 0.5027], ["C", 0.1667, 0.6667, 0.4885], ["C", 0.3333, 0.0, 0.4885], ["C", 0.1667, 0.1667, 0.4885], ["C", 0.3333, 0.5, 0.4885], ["C", 0.5, 0.8333, 0.4885], ["C", 0.5, 0.3333, 0.4885], ["C", 0.6667, 0.6667, 0.4885], ["C", 0.8333, 0.0, 0.4885], ["C", 0.6667, 0.1667, 0.4885], ["C", 0.8333, 0.5, 0.4885], ["C", 0.0, 0.8333, 0.4885], ["C", 0.0, 0.3333, 0.4885], ["Si", 0.1667, 0.6667, 0.4461], ["Si", 0.3333, 0.0, 0.4461], ["Si", 0.1667, 0.1667, 0.4461], ["Si", 0.3333, 0.5, 0.4461], ["Si", 0.5, 0.8333, 0.4461], ["Si", 0.5, 0.3333, 0.4461], ["Si", 0.6667, 0.6667, 0.4461], ["Si", 0.8333, 0.0, 0.4461], ["Si", 0.6667, 0.1667, 0.4461], ["Si", 0.8333, 0.5, 0.4461], ["Si", 0.0, 0.8333, 0.4461], ["Si", 0.0, 0.3333, 0.4461], ["C", 1.0, 0.5, 0.4321], ["C", 0.1667, 0.8333, 0.4321], ["C", 0.0, 0.0, 0.4321], ["C", 0.1667, 0.3333, 0.4321], ["C", 0.3333, 0.6667, 0.4321], ["C", 0.3333, 0.1667, 0.4321], ["C", 0.5, 0.5, 0.4321], ["C", 0.6667, 0.8333, 0.4321], ["C", 0.5, 1.0, 0.4321], ["C", 0.6667, 0.3333, 0.4321], ["C", 0.8333, 0.6667, 0.4321], ["C", 0.8333, 0.1667, 0.4321], ["Si", 1.0, 0.5, 0.3895], ["Si", 0.1667, 0.8333, 0.3895], ["Si", 0.0, 0.0, 0.3895], ["Si", 0.1667, 0.3333, 0.3895], ["Si", 0.3333, 0.6667, 0.3895], ["Si", 0.3333, 0.1667, 0.3895], ["Si", 0.5, 0.5, 0.3895], ["Si", 0.6667, 0.8333, 0.3895], ["Si", 0.5, 1.0, 0.3895], ["Si", 0.6667, 0.3333, 0.3895], ["Si", 0.8333, 0.6667, 0.3895], ["Si", 0.8333, 0.1667, 0.3895], ["C", 0.1667, 0.6667, 0.3754], ["C", 0.3333, 0.0, 0.3754], ["C", 0.1667, 0.1667, 0.3754], ["C", 0.3333, 0.5, 0.3754], ["C", 0.5, 0.8333, 0.3754], ["C", 0.5, 0.3333, 0.3754], ["C", 0.6667, 0.6667, 0.3754], ["C", 0.8333, 0.0, 0.3754], ["C", 0.6667, 0.1667, 0.3754], ["C", 0.8333, 0.5, 0.3754], ["C", 0.0, 0.8333, 0.3754], ["C", 0.0, 0.3333, 0.3754], ["H", 0.1667, 0.6667, 0.3513], ["H", 0.3333, 0.0, 0.3513], ["H", 0.1667, 0.1667, 0.3513], ["H", 0.3333, 0.5, 0.3513], ["H", 0.5, 0.8333, 0.3513], ["H", 0.5, 0.3333, 0.3513], ["H", 0.6667, 0.6667, 0.3513], ["H", 0.8333, 0.0, 0.3513], ["H", 0.6667, 0.1667, 0.3513], ["H", 0.8333, 0.5, 0.3513], ["H", 0.0, 0.8333, 0.3513], ["H", 0.0, 0.3333, 0.3513], ["Si", 0.9955, 0.4922, 0.9988], ["Si", 0.1686, 0.8301, 0.9981], ["Si", 0.0015, 0.9987, 0.0023], ["Si", 0.1649, 0.3317, 0.0018], ["Si", 0.3319, 0.6621, 0.9991], ["Si", 0.331, 0.1626, 0.9982], ["Si", 0.4997, 0.4993, 0.9978], ["Si", 0.6714, 0.8367, 0.0002], ["Si", 0.4982, 0.9962, 1.0], ["Si", 0.6693, 0.3348, 0.0022], ["Si", 0.8355, 0.6619, 0.9983], ["Si", 0.8376, 0.1641, 0.9996], ["C", 0.1647, 0.6618, 0.0124], ["C", 0.3322, 0.9975, 0.0137], ["C", 0.1688, 0.1662, 0.0144], ["C", 0.3348, 0.4985, 0.0138], ["C", 0.4996, 0.8298, 0.0133], ["C", 0.4983, 0.3318, 0.013], ["C", 0.6684, 0.6654, 0.0122], ["C", 0.8347, 0.9999, 0.0154], ["C", 0.6681, 0.1642, 0.0132], ["C", 0.836, 0.5002, 0.0148], ["C", 0.0011, 0.8292, 0.0132], ["C", 0.9983, 0.3311, 0.0149], ["Si", 0.1662, 0.6658, 0.0558], ["Si", 0.3328, 0.9996, 0.0562], ["Si", 0.1675, 0.1667, 0.0568], ["Si", 0.3341, 0.5002, 0.0564], ["Si", 0.4996, 0.8325, 0.0563], ["Si", 0.499, 0.3331, 0.0561], ["Si", 0.667, 0.6662, 0.0558], ["Si", 0.8334, 0.0002, 0.0572], ["Si", 0.667, 0.166, 0.0564], ["Si", 0.8345, 0.5008, 0.0568], ["Si", 0.0001, 0.8319, 0.0562], ["Si", 0.9992, 0.3331, 0.0569], ["C", 0.1667, 0.5, 0.0706], ["C", 0.3333, 0.8333, 0.0706], ["C", 0.1667, 1.0, 0.0706], ["C", 0.3333, 0.3333, 0.0706], ["C", 0.5, 0.6667, 0.0706], ["C", 0.5, 0.1667, 0.0706], ["C", 0.6667, 0.5, 0.0706], ["C", 0.8333, 0.8333, 0.0706], ["C", 0.6667, 1.0, 0.0706], ["C", 0.8333, 0.3333, 0.0706], ["C", 0.0, 0.6667, 0.0706], ["C", 0.0, 0.1667, 0.0706], ["Si", 0.1667, 0.5, 0.1132], ["Si", 0.3333, 0.8333, 0.1132], ["Si", 0.1667, 1.0, 0.1132], ["Si", 0.3333, 0.3333, 0.1132], ["Si", 0.5, 0.6667, 0.1132], ["Si", 0.5, 0.1667, 0.1132], ["Si", 0.6667, 0.5, 0.1132], ["Si", 0.8333, 0.8333, 0.1132], ["Si", 0.6667, 1.0, 0.1132], ["Si", 0.8333, 0.3333, 0.1132], ["Si", 0.0, 0.6667, 0.1132], ["Si", 0.0, 0.1667, 0.1132], ["C", 0.1667, 0.6667, 0.1273], ["C", 0.3333, 0.0, 0.1273], ["C", 0.1667, 0.1667, 0.1273], ["C", 0.3333, 0.5, 0.1273], ["C", 0.5, 0.8333, 0.1273], ["C", 0.5, 0.3333, 0.1273], ["C", 0.6667, 0.6667, 0.1273], ["C", 0.8333, 0.0, 0.1273], ["C", 0.6667, 0.1667, 0.1273], ["C", 0.8333, 0.5, 0.1273], ["C", 0.0, 0.8333, 0.1273], ["C", 0.0, 0.3333, 0.1273], ["Si", 0.1667, 0.6667, 0.1698], ["Si", 0.3333, 0.0, 0.1698], ["Si", 0.1667, 0.1667, 0.1698], ["Si", 0.3333, 0.5, 0.1698], ["Si", 0.5, 0.8333, 0.1698], ["Si", 0.5, 0.3333, 0.1698], ["Si", 0.6667, 0.6667, 0.1698], ["Si", 0.8333, 0.0, 0.1698], ["Si", 0.6667, 0.1667, 0.1698], ["Si", 0.8333, 0.5, 0.1698], ["Si", 0.0, 0.8333, 0.1698], ["Si", 0.0, 0.3333, 0.1698], ["C", 1.0, 0.5, 0.1838], ["C", 0.1667, 0.8333, 0.1838], ["C", 0.0, 0.0, 0.1838], ["C", 0.1667, 0.3333, 0.1838], ["C", 0.3333, 0.6667, 0.1838], ["C", 0.3333, 0.1667, 0.1838], ["C", 0.5, 0.5, 0.1838], ["C", 0.6667, 0.8333, 0.1838], ["C", 0.5, 1.0, 0.1838], ["C", 0.6667, 0.3333, 0.1838], ["C", 0.8333, 0.6667, 0.1838], ["C", 0.8333, 0.1667, 0.1838], ["Si", 1.0, 0.5, 0.2263], ["Si", 0.1667, 0.8333, 0.2263], ["Si", 0.0, 0.0, 0.2263], ["Si", 0.1667, 0.3333, 0.2263], ["Si", 0.3333, 0.6667, 0.2263], ["Si", 0.3333, 0.1667, 0.2263], ["Si", 0.5, 0.5, 0.2263], ["Si", 0.6667, 0.8333, 0.2263], ["Si", 0.5, 1.0, 0.2263], ["Si", 0.6667, 0.3333, 0.2263], ["Si", 0.8333, 0.6667, 0.2263], ["Si", 0.8333, 0.1667, 0.2263], ["C", 0.1667, 0.6667, 0.2405], ["C", 0.3333, 0.0, 0.2405], ["C", 0.1667, 0.1667, 0.2405], ["C", 0.3333, 0.5, 0.2405], ["C", 0.5, 0.8333, 0.2405], ["C", 0.5, 0.3333, 0.2405], ["C", 0.6667, 0.6667, 0.2405], ["C", 0.8333, 0.0, 0.2405], ["C", 0.6667, 0.1667, 0.2405], ["C", 0.8333, 0.5, 0.2405], ["C", 0.0, 0.8333, 0.2405], ["C", 0.0, 0.3333, 0.2405], ["H", 0.1667, 0.6667, 0.2646], ["H", 0.3333, 0.0, 0.2646], ["H", 0.1667, 0.1667, 0.2646], ["H", 0.3333, 0.5, 0.2646], ["H", 0.5, 0.8333, 0.2646], ["H", 0.5, 0.3333, 0.2646], ["H", 0.6667, 0.6667, 0.2646], ["H", 0.8333, 0.0, 0.2646], ["H", 0.6667, 0.1667, 0.2646], ["H", 0.8333, 0.5, 0.2646], ["H", 0.0, 0.8333, 0.2646], ["H", 0.0, 0.3333, 0.2646], ["O", 0.8519, 0.2165, 0.6532], ["Y", 0.0424, 0.5852, 0.7992], ["O", 0.671, 0.7903, 0.8095], ["Be", 0.4066, 0.3113, 0.7397], ["O", 0.0574, 0.3422, 0.9142], ["O", 0.4839, 0.6721, 0.9078], ["Y", 0.8321, 0.8613, 0.683], ["Be", 0.0011, 0.3169, 0.9489], ["O", 0.985, 0.7051, 0.6998], ["Be", 0.2414, 0.6707, 0.8552], ["Y", 0.5155, 0.3543, 0.6822], ["O", 0.8333, 0.6395, 0.9607], ["Be", 0.7631, 0.9549, 0.8242], ["Be", 0.4975, 0.8273, 0.6655], ["O", 0.3277, 0.6555, 0.9619], ["Y", 0.34, 0.0319, 0.7678], ["O", 0.7745, 0.4271, 0.9125], ["Be", 0.6524, 0.3688, 0.8871], ["Y", 0.4243, 0.2997, 0.8253], ["Y", 0.8942, 0.0903, 0.8802], ["O", 0.337, 0.1712, 0.6551], ["O", 0.3706, 0.6465, 0.8395], ["O", 0.5526, 0.0293, 0.9035], ["Be", 0.3568, 0.9516, 0.8289], ["O", 0.969, 0.509, 0.7501], ["Be", 0.8798, 0.7064, 0.8719], ["O", 0.3878, 0.2768, 0.7754], ["O", 0.2896, 0.5493, 0.7001], ["O", 0.654, 0.8425, 0.652], ["Y", 0.3036, 0.4821, 0.9316], ["O", 0.8372, 0.0578, 0.7038], ["Y", 0.8325, 0.0179, 0.755], ["O", 0.7322, 0.6647, 0.8858], ["Be", 0.9163, 0.3439, 0.7327], ["O", 0.4203, 0.9106, 0.7987], ["O", 0.842, 0.6818, 0.6519], ["O", 0.8899, 0.6767, 0.8376], ["O", 0.5855, 0.9189, 0.7563], ["O", 0.6699, 0.9383, 0.8592], ["O", 0.6027, 0.5335, 0.8221], ["O", 0.2887, 0.9642, 0.9004], ["O", 0.2813, 0.3473, 0.7311], ["O", 0.4958, 0.5085, 0.9603], ["O", 0.6823, 0.3507, 0.9657], ["O", 0.1049, 0.5148, 0.8431], ["Y", 0.3828, 0.8262, 0.9263], ["Y", 0.0527, 0.912, 0.8206], ["Be", 0.3597, 0.5155, 0.7257], ["O", 0.4, 0.179, 0.7191], ["Y", 0.2239, 0.9869, 0.6906], ["O", 0.9957, 0.9999, 0.9659], ["Y", 0.5266, 0.1854, 0.9372], ["O", 0.9931, 0.5256, 0.6521], ["Be", 0.9372, 0.3757, 0.6675], ["O", 0.0541, 0.0022, 0.7129], ["O", 0.181, 0.3696, 0.6536], ["O", 0.7443, 0.0626, 0.8013], ["O", 0.2264, 0.8121, 0.8457], ["O", 0.0942, 0.7992, 0.7843], ["O", 0.8086, 0.44, 0.8044], ["O", 0.0242, 0.0203, 0.7775], ["Be", 0.6435, 0.6314, 0.742], ["Be", 0.8195, 0.4738, 0.9475], ["O", 0.2142, 0.677, 0.8925], ["O", 0.4838, 0.6453, 0.7443], ["Y", 0.6866, 0.6976, 0.9314], ["O", 0.573, 0.4621, 0.7277], ["O", 0.6786, 0.3884, 0.8536], ["O", 0.8639, 0.1607, 0.9621], ["O", 0.3572, 0.6805, 0.6508], ["Be", 0.6897, 0.6589, 0.7999], ["O", 0.7585, 0.7906, 0.7287], ["Y", 0.0992, 0.9338, 0.93], ["O", 0.1732, 0.8299, 0.9611], ["Y", 0.5811, 0.6963, 0.8588], ["O", 0.2907, 0.0586, 0.8182], ["O", 0.4927, 0.993, 0.9633], ["O", 0.4711, 0.503, 0.6546], ["Y", 0.7182, 0.2295, 0.8275], ["O", 0.1428, 0.8171, 0.6526], ["O", 0.4892, 0.2468, 0.8929], ["Be", 0.1809, 0.8134, 0.8806], ["O", 0.4954, 0.0577, 0.8511], ["O", 0.2337, 0.8625, 0.73], ["O", 0.0108, 0.0208, 0.6537], ["O", 0.8748, 0.9501, 0.9178], ["O", 0.15, 0.3386, 0.9654], ["Y", 0.0719, 0.2269, 0.698], ["O", 0.6984, 0.8632, 0.9637], ["Be", 0.5388, 0.808, 0.7298], ["Y", 0.9816, 0.4622, 0.8874], ["Y", 0.7033, 0.3907, 0.759], ["O", 0.2526, 0.3476, 0.8262], ["O", 0.9877, 0.2524, 0.7484], ["Y", 0.1708, 0.285, 0.7773], ["O", 0.0218, 0.7804, 0.8901], ["Be", 0.8573, 0.0017, 0.9507], ["O", 0.3283, 0.1548, 0.9611], ["O", 0.9665, 0.4594, 0.9615], ["Y", 0.9767, 0.8037, 0.7445], ["O", 0.8495, 0.2528, 0.8658], ["O", 0.9884, 0.3849, 0.6994], ["Be", 0.7519, 0.518, 0.8305], ["O", 0.5011, 0.9811, 0.6527], ["O", 0.7423, 0.2615, 0.7271], ["O", 0.5796, 0.1705, 0.7825], ["O", 0.919, 0.9977, 0.8398], ["O", 0.2195, 0.5236, 0.7893], ["O", 0.7452, 0.6314, 0.7701], ["Be", 0.5898, 0.0229, 0.7835], ["Y", 0.4431, 0.7232, 0.7902], ["Be", 0.3201, 0.527, 0.6665], ["O", 0.6655, 0.3281, 0.6547], ["Be", 0.437, 0.0816, 0.8834], ["O", 0.5237, 0.8601, 0.6995], ["Y", 0.1337, 0.6251, 0.7136], ["Be", 0.2326, 0.4893, 0.8267], ["Y", 0.6715, 0.1026, 0.6909], ["Be", 0.5784, 0.0006, 0.8711], ["Be", 0.982, 0.6816, 0.6653]]}, "structure_after_r2scan": {"lattice_angstrom": [[9.228, 5.328, 0.0], [-9.228, 5.328, 0.0], [0.0, 0.0, 44.495]], "sites_fractional": [["Si", 0.9993, 0.506, 0.6147], ["Si", 0.1616, 0.8323, 0.616], ["Si", 0.001, 0.0069, 0.6168], ["Si", 0.168, 0.3397, 0.6164], ["Si", 0.3352, 0.6706, 0.6142], ["Si", 0.3311, 0.1675, 0.6179], ["Si", 0.4944, 0.5025, 0.6171], ["Si", 0.6645, 0.8373, 0.6151], ["Si", 0.4979, 0.9981, 0.6165], ["Si", 0.6657, 0.3331, 0.6174], ["Si", 0.8314, 0.6696, 0.6151], ["Si", 0.8349, 0.1746, 0.616], ["C", 0.167, 0.6696, 0.6015], ["C", 0.3312, 0.0008, 0.6034], ["C", 0.1679, 0.1717, 0.6028], ["C", 0.3323, 0.5026, 0.601], ["C", 0.4995, 0.8362, 0.6004], ["C", 0.4989, 0.3356, 0.6037], ["C", 0.6636, 0.6681, 0.6026], ["C", 0.8334, 0.0052, 0.6025], ["C", 0.6646, 0.1672, 0.6026], ["C", 0.8304, 0.5011, 0.6018], ["C", 0.9985, 0.8377, 0.6017], ["C", 0.0012, 0.3387, 0.6018], ["Si", 0.1667, 0.6671, 0.5591], ["Si", 0.3328, 0.0001, 0.56], ["Si", 0.1671, 0.1676, 0.5599], ["Si", 0.3332, 0.5, 0.5591], ["Si", 0.5, 0.834, 0.5588], ["Si", 0.4997, 0.3337, 0.5602], ["Si", 0.6657, 0.6664, 0.5596], ["Si", 0.8334, 0.001, 0.5597], ["Si", 0.6661, 0.1664, 0.5598], ["Si", 0.8323, 0.4996, 0.5594], ["Si", 0.9999, 0.8345, 0.5595], ["Si", 0.0004, 0.3342, 0.5593], ["C", 0.1667, 0.5, 0.5453], ["C", 0.3333, 0.8333, 0.5453], ["C", 0.1667, 1.0, 0.5453], ["C", 0.3333, 0.3333, 0.5453], ["C", 0.5, 0.6667, 0.5453], ["C", 0.5, 0.1667, 0.5453], ["C", 0.6667, 0.5, 0.5453], ["C", 0.8333, 0.8333, 0.5453], ["C", 0.6667, 1.0, 0.5453], ["C", 0.8333, 0.3333, 0.5453], ["C", 0.0, 0.6667, 0.5453], ["C", 0.0, 0.1667, 0.5453], ["Si", 0.1667, 0.5, 0.5027], ["Si", 0.3333, 0.8333, 0.5027], ["Si", 0.1667, 1.0, 0.5027], ["Si", 0.3333, 0.3333, 0.5027], ["Si", 0.5, 0.6667, 0.5027], ["Si", 0.5, 0.1667, 0.5027], ["Si", 0.6667, 0.5, 0.5027], ["Si", 0.8333, 0.8333, 0.5027], ["Si", 0.6667, 1.0, 0.5027], ["Si", 0.8333, 0.3333, 0.5027], ["Si", 0.0, 0.6667, 0.5027], ["Si", 0.0, 0.1667, 0.5027], ["C", 0.1667, 0.6667, 0.4885], ["C", 0.3333, 0.0, 0.4885], ["C", 0.1667, 0.1667, 0.4885], ["C", 0.3333, 0.5, 0.4885], ["C", 0.5, 0.8333, 0.4885], ["C", 0.5, 0.3333, 0.4885], ["C", 0.6667, 0.6667, 0.4885], ["C", 0.8333, 0.0, 0.4885], ["C", 0.6667, 0.1667, 0.4885], ["C", 0.8333, 0.5, 0.4885], ["C", 0.0, 0.8333, 0.4885], ["C", 0.0, 0.3333, 0.4885], ["Si", 0.1667, 0.6667, 0.4461], ["Si", 0.3333, 0.0, 0.4461], ["Si", 0.1667, 0.1667, 0.4461], ["Si", 0.3333, 0.5, 0.4461], ["Si", 0.5, 0.8333, 0.4461], ["Si", 0.5, 0.3333, 0.4461], ["Si", 0.6667, 0.6667, 0.4461], ["Si", 0.8333, 0.0, 0.4461], ["Si", 0.6667, 0.1667, 0.4461], ["Si", 0.8333, 0.5, 0.4461], ["Si", 0.0, 0.8333, 0.4461], ["Si", 0.0, 0.3333, 0.4461], ["C", 1.0, 0.5, 0.4321], ["C", 0.1667, 0.8333, 0.4321], ["C", 0.0, 0.0, 0.4321], ["C", 0.1667, 0.3333, 0.4321], ["C", 0.3333, 0.6667, 0.4321], ["C", 0.3333, 0.1667, 0.4321], ["C", 0.5, 0.5, 0.4321], ["C", 0.6667, 0.8333, 0.4321], ["C", 0.5, 1.0, 0.4321], ["C", 0.6667, 0.3333, 0.4321], ["C", 0.8333, 0.6667, 0.4321], ["C", 0.8333, 0.1667, 0.4321], ["Si", 1.0, 0.5, 0.3895], ["Si", 0.1667, 0.8333, 0.3895], ["Si", 0.0, 0.0, 0.3895], ["Si", 0.1667, 0.3333, 0.3895], ["Si", 0.3333, 0.6667, 0.3895], ["Si", 0.3333, 0.1667, 0.3895], ["Si", 0.5, 0.5, 0.3895], ["Si", 0.6667, 0.8333, 0.3895], ["Si", 0.5, 1.0, 0.3895], ["Si", 0.6667, 0.3333, 0.3895], ["Si", 0.8333, 0.6667, 0.3895], ["Si", 0.8333, 0.1667, 0.3895], ["C", 0.1667, 0.6667, 0.3754], ["C", 0.3333, 0.0, 0.3754], ["C", 0.1667, 0.1667, 0.3754], ["C", 0.3333, 0.5, 0.3754], ["C", 0.5, 0.8333, 0.3754], ["C", 0.5, 0.3333, 0.3754], ["C", 0.6667, 0.6667, 0.3754], ["C", 0.8333, 0.0, 0.3754], ["C", 0.6667, 0.1667, 0.3754], ["C", 0.8333, 0.5, 0.3754], ["C", 0.0, 0.8333, 0.3754], ["C", 0.0, 0.3333, 0.3754], ["H", 0.1667, 0.6667, 0.3513], ["H", 0.3333, 0.0, 0.3513], ["H", 0.1667, 0.1667, 0.3513], ["H", 0.3333, 0.5, 0.3513], ["H", 0.5, 0.8333, 0.3513], ["H", 0.5, 0.3333, 0.3513], ["H", 0.6667, 0.6667, 0.3513], ["H", 0.8333, 0.0, 0.3513], ["H", 0.6667, 0.1667, 0.3513], ["H", 0.8333, 0.5, 0.3513], ["H", 0.0, 0.8333, 0.3513], ["H", 0.0, 0.3333, 0.3513], ["Si", 0.994, 0.4892, 0.9984], ["Si", 0.1699, 0.8291, 0.9989], ["Si", 0.003, 0.9977, 0.0016], ["Si", 0.1648, 0.3295, 0.0017], ["Si", 0.3315, 0.6594, 0.9994], ["Si", 0.3335, 0.1631, 0.999], ["Si", 0.4984, 0.4966, 0.9982], ["Si", 0.6706, 0.8342, 0.0003], ["Si", 0.4982, 0.9947, 0.0002], ["Si", 0.6682, 0.334, 0.0022], ["Si", 0.8378, 0.6657, 0.998], ["Si", 0.8369, 0.1605, 0.9995], ["C", 0.1638, 0.6591, 0.0124], ["C", 0.3331, 0.9965, 0.0141], ["C", 0.1688, 0.1649, 0.0143], ["C", 0.3339, 0.4964, 0.014], ["C", 0.4994, 0.8283, 0.0134], ["C", 0.4994, 0.3316, 0.0138], ["C", 0.6681, 0.6639, 0.0123], ["C", 0.8352, 0.9975, 0.0153], ["C", 0.6685, 0.1634, 0.013], ["C", 0.8359, 0.5003, 0.014], ["C", 0.0032, 0.83, 0.0135], ["C", 0.9977, 0.329, 0.0146], ["Si", 0.1656, 0.6649, 0.0558], ["Si", 0.3328, 0.9993, 0.0563], ["Si", 0.1674, 0.1663, 0.0566], ["Si", 0.3338, 0.4996, 0.0565], ["Si", 0.4995, 0.8321, 0.0563], ["Si", 0.4992, 0.3332, 0.0563], ["Si", 0.667, 0.6658, 0.0558], ["Si", 0.8336, 0.9999, 0.057], ["Si", 0.6672, 0.1658, 0.0563], ["Si", 0.8345, 0.501, 0.0565], ["Si", 0.0005, 0.8323, 0.0562], ["Si", 0.999, 0.3326, 0.0567], ["C", 0.1667, 0.5, 0.0706], ["C", 0.3333, 0.8333, 0.0706], ["C", 0.1667, 1.0, 0.0706], ["C", 0.3333, 0.3333, 0.0706], ["C", 0.5, 0.6667, 0.0706], ["C", 0.5, 0.1667, 0.0706], ["C", 0.6667, 0.5, 0.0706], ["C", 0.8333, 0.8333, 0.0706], ["C", 0.6667, 1.0, 0.0706], ["C", 0.8333, 0.3333, 0.0706], ["C", 0.0, 0.6667, 0.0706], ["C", 0.0, 0.1667, 0.0706], ["Si", 0.1667, 0.5, 0.1132], ["Si", 0.3333, 0.8333, 0.1132], ["Si", 0.1667, 1.0, 0.1132], ["Si", 0.3333, 0.3333, 0.1132], ["Si", 0.5, 0.6667, 0.1132], ["Si", 0.5, 0.1667, 0.1132], ["Si", 0.6667, 0.5, 0.1132], ["Si", 0.8333, 0.8333, 0.1132], ["Si", 0.6667, 1.0, 0.1132], ["Si", 0.8333, 0.3333, 0.1132], ["Si", 0.0, 0.6667, 0.1132], ["Si", 0.0, 0.1667, 0.1132], ["C", 0.1667, 0.6667, 0.1273], ["C", 0.3333, 0.0, 0.1273], ["C", 0.1667, 0.1667, 0.1273], ["C", 0.3333, 0.5, 0.1273], ["C", 0.5, 0.8333, 0.1273], ["C", 0.5, 0.3333, 0.1273], ["C", 0.6667, 0.6667, 0.1273], ["C", 0.8333, 0.0, 0.1273], ["C", 0.6667, 0.1667, 0.1273], ["C", 0.8333, 0.5, 0.1273], ["C", 0.0, 0.8333, 0.1273], ["C", 0.0, 0.3333, 0.1273], ["Si", 0.1667, 0.6667, 0.1698], ["Si", 0.3333, 0.0, 0.1698], ["Si", 0.1667, 0.1667, 0.1698], ["Si", 0.3333, 0.5, 0.1698], ["Si", 0.5, 0.8333, 0.1698], ["Si", 0.5, 0.3333, 0.1698], ["Si", 0.6667, 0.6667, 0.1698], ["Si", 0.8333, 0.0, 0.1698], ["Si", 0.6667, 0.1667, 0.1698], ["Si", 0.8333, 0.5, 0.1698], ["Si", 0.0, 0.8333, 0.1698], ["Si", 0.0, 0.3333, 0.1698], ["C", 1.0, 0.5, 0.1838], ["C", 0.1667, 0.8333, 0.1838], ["C", 0.0, 0.0, 0.1838], ["C", 0.1667, 0.3333, 0.1838], ["C", 0.3333, 0.6667, 0.1838], ["C", 0.3333, 0.1667, 0.1838], ["C", 0.5, 0.5, 0.1838], ["C", 0.6667, 0.8333, 0.1838], ["C", 0.5, 1.0, 0.1838], ["C", 0.6667, 0.3333, 0.1838], ["C", 0.8333, 0.6667, 0.1838], ["C", 0.8333, 0.1667, 0.1838], ["Si", 1.0, 0.5, 0.2263], ["Si", 0.1667, 0.8333, 0.2263], ["Si", 0.0, 0.0, 0.2263], ["Si", 0.1667, 0.3333, 0.2263], ["Si", 0.3333, 0.6667, 0.2263], ["Si", 0.3333, 0.1667, 0.2263], ["Si", 0.5, 0.5, 0.2263], ["Si", 0.6667, 0.8333, 0.2263], ["Si", 0.5, 1.0, 0.2263], ["Si", 0.6667, 0.3333, 0.2263], ["Si", 0.8333, 0.6667, 0.2263], ["Si", 0.8333, 0.1667, 0.2263], ["C", 0.1667, 0.6667, 0.2405], ["C", 0.3333, 0.0, 0.2405], ["C", 0.1667, 0.1667, 0.2405], ["C", 0.3333, 0.5, 0.2405], ["C", 0.5, 0.8333, 0.2405], ["C", 0.5, 0.3333, 0.2405], ["C", 0.6667, 0.6667, 0.2405], ["C", 0.8333, 0.0, 0.2405], ["C", 0.6667, 0.1667, 0.2405], ["C", 0.8333, 0.5, 0.2405], ["C", 0.0, 0.8333, 0.2405], ["C", 0.0, 0.3333, 0.2405], ["H", 0.1667, 0.6667, 0.2646], ["H", 0.3333, 0.0, 0.2646], ["H", 0.1667, 0.1667, 0.2646], ["H", 0.3333, 0.5, 0.2646], ["H", 0.5, 0.8333, 0.2646], ["H", 0.5, 0.3333, 0.2646], ["H", 0.6667, 0.6667, 0.2646], ["H", 0.8333, 0.0, 0.2646], ["H", 0.6667, 0.1667, 0.2646], ["H", 0.8333, 0.5, 0.2646], ["H", 0.0, 0.8333, 0.2646], ["H", 0.0, 0.3333, 0.2646], ["O", 0.85, 0.2073, 0.6529], ["Y", 0.0378, 0.5629, 0.7992], ["O", 0.6663, 0.766, 0.8105], ["Be", 0.4065, 0.2916, 0.7391], ["O", 0.0507, 0.3251, 0.9141], ["O", 0.4799, 0.645, 0.906], ["Y", 0.83, 0.8482, 0.6824], ["Be", 0.0012, 0.2996, 0.9486], ["O", 0.978, 0.6796, 0.7001], ["Be", 0.2394, 0.6434, 0.8553], ["Y", 0.5116, 0.3449, 0.6818], ["O", 0.8479, 0.6673, 0.9603], ["Be", 0.7535, 0.9304, 0.8248], ["Be", 0.4952, 0.819, 0.6656], ["O", 0.3262, 0.6495, 0.9621], ["Y", 0.3345, 0.0076, 0.7681], ["O", 0.7599, 0.3844, 0.912], ["Be", 0.6386, 0.3365, 0.8863], ["Y", 0.4167, 0.2715, 0.825], ["Y", 0.887, 0.0701, 0.88], ["O", 0.3316, 0.1637, 0.6552], ["O", 0.3663, 0.6205, 0.8392], ["O", 0.5266, 0.0014, 0.9035], ["Be", 0.3449, 0.9233, 0.8291], ["O", 0.9652, 0.4842, 0.7506], ["Be", 0.8646, 0.6655, 0.8719], ["O", 0.3804, 0.2499, 0.7745], ["O", 0.2907, 0.539, 0.7003], ["O", 0.6533, 0.8393, 0.652], ["Y", 0.2955, 0.4761, 0.9304], ["O", 0.837, 0.0423, 0.7037], ["Y", 0.8266, 0.0013, 0.7546], ["O", 0.7249, 0.6378, 0.8873], ["Be", 0.9164, 0.3226, 0.733], ["O", 0.4119, 0.8844, 0.799], ["O", 0.8412, 0.6743, 0.652], ["O", 0.8759, 0.6514, 0.8371], ["O", 0.5792, 0.8962, 0.7568], ["O", 0.6595, 0.9156, 0.86], ["O", 0.5936, 0.5041, 0.8206], ["O", 0.2563, 0.9309, 0.8994], ["O", 0.2833, 0.3299, 0.7294], ["O", 0.4909, 0.5027, 0.9609], ["O", 0.6771, 0.3479, 0.9655], ["O", 0.1012, 0.4891, 0.8428], ["Y", 0.3564, 0.8173, 0.9293], ["Y", 0.0394, 0.8877, 0.819], ["Be", 0.3587, 0.4983, 0.7252], ["O", 0.4049, 0.1629, 0.7184], ["Y", 0.2346, 0.9739, 0.6906], ["O", 0.9957, 0.9934, 0.965], ["Y", 0.5189, 0.1767, 0.9374], ["O", 0.9916, 0.5155, 0.6523], ["Be", 0.9416, 0.365, 0.6672], ["O", 0.0573, 0.9844, 0.7111], ["O", 0.1783, 0.3632, 0.6534], ["O", 0.7351, 0.037, 0.8019], ["O", 0.2165, 0.7806, 0.8458], ["O", 0.086, 0.7749, 0.7838], ["O", 0.8031, 0.4149, 0.8047], ["O", 0.0159, 0.9955, 0.7764], ["Be", 0.6417, 0.6133, 0.7421], ["Be", 0.8135, 0.4278, 0.9455], ["O", 0.2167, 0.6506, 0.893], ["O", 0.4826, 0.6265, 0.744], ["Y", 0.6709, 0.6816, 0.9322], ["O", 0.5727, 0.4435, 0.7282], ["O", 0.6672, 0.3621, 0.8532], ["O", 0.8619, 0.152, 0.9619], ["O", 0.3551, 0.6737, 0.6511], ["Be", 0.6862, 0.6359, 0.8001], ["O", 0.7563, 0.7733, 0.7282], ["Y", 0.0465, 0.8665, 0.9305], ["O", 0.1772, 0.8254, 0.9618], ["Y", 0.5765, 0.6713, 0.8592], ["O", 0.2782, 0.0296, 0.818], ["O", 0.4919, 0.9899, 0.9636], ["O", 0.4694, 0.4965, 0.6545], ["Y", 0.7078, 0.2024, 0.8277], ["O", 0.1379, 0.809, 0.6527], ["O", 0.4735, 0.2194, 0.8921], ["Be", 0.1679, 0.777, 0.8805], ["O", 0.4809, 0.0308, 0.8514], ["O", 0.2299, 0.8432, 0.73], ["O", 0.0031, 0.0184, 0.6534], ["O", 0.8645, 0.9282, 0.9177], ["O", 0.1494, 0.3332, 0.9653], ["Y", 0.0694, 0.2041, 0.6959], ["O", 0.6955, 0.8566, 0.9637], ["Be", 0.5347, 0.7894, 0.7297], ["Y", 0.9772, 0.4448, 0.8864], ["Y", 0.7007, 0.3684, 0.759], ["O", 0.2467, 0.3228, 0.8253], ["O", 0.988, 0.2323, 0.7484], ["Y", 0.1697, 0.2643, 0.7761], ["O", 0.0006, 0.7073, 0.8911], ["Be", 0.8529, 0.9878, 0.9509], ["O", 0.3397, 0.1626, 0.9625], ["O", 0.9616, 0.4494, 0.9609], ["Y", 0.9737, 0.7871, 0.7435], ["O", 0.8436, 0.2322, 0.8655], ["O", 0.9866, 0.3658, 0.6994], ["Be", 0.7416, 0.4898, 0.8296], ["O", 0.4957, 0.9744, 0.6533], ["O", 0.7425, 0.2356, 0.7288], ["O", 0.572, 0.1465, 0.783], ["O", 0.9102, 0.9747, 0.8401], ["O", 0.2166, 0.5014, 0.7889], ["O", 0.7437, 0.6138, 0.7701], ["Be", 0.5811, 0.9978, 0.784], ["Y", 0.4403, 0.6999, 0.7905], ["Be", 0.3189, 0.5192, 0.6664], ["O", 0.6629, 0.3232, 0.6545], ["Be", 0.4166, 0.0504, 0.8841], ["O", 0.5236, 0.8493, 0.6998], ["Y", 0.1271, 0.6041, 0.714], ["Be", 0.228, 0.4649, 0.8259], ["Y", 0.6737, 0.0912, 0.6904], ["Be", 0.5612, 0.9719, 0.8717], ["Be", 0.9788, 0.6678, 0.6654]]}, "definitions": "The barrier for holes is the channel's valence edge less the insulator's, and that for electrons is the insulator's conduction edge less the channel's. By our own rule, the glass's valence edge passes over one filled level for every 20 anions, which in oxides usually puts it 0.2 to 0.7 eV under the highest, and with nitrogen can put it further. Its conduction edge passes over up to as many empty levels that are spread over fewer than ten atoms.", "run_times": ["r²SCAN and HSE06 on the channel's crystal (8 atoms): 8 s on 16 vCPUs (Intel Xeon).", "melt, quench and vibrations of the glass with PET-MAD, 6 runs (117 atoms): 1,626 to 2,444 s each on 4 vCPUs (AMD EPYC).", "r²SCAN relaxation of the glass in the DFT code, 6 runs (117 atoms): 111 to 686 s each on 16 vCPUs (AMD EPYC, Intel Xeon).", "levels of the glass in the DFT code, once with HSE06 and twice with dielectric-dependent PBE0, 6 runs (117 atoms): 167 to 436 s each on 16 vCPUs (AMD EPYC, Intel Xeon).", "melt and quench of the insulator on the channel with PET-MAD, 10 runs (288 atoms): 815 to 1,579 s each on 16 vCPUs (AMD EPYC, Intel Xeon).", "r²SCAN relaxation of the stack in the DFT code, 10 runs (384 atoms): 154 to 683 s each on 16 vCPUs (AMD EPYC, Intel Xeon)."]}